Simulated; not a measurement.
{"formula": "BaPd6Ga4", "space_group": "P-6m2", "property": "Bader charges", "method": {"name": "r²SCAN, with Bader's analysis of the density", "program": "our DFT code", "known_error": "In our tests on over 100 crystals, our DFT code's and VASP's mean charges of an element differed by 0.01 e in the median, and by about 0.3 e at most, in perchlorates, where our DFT code's match a calculation with all the electrons."}, "notes": ["Sites are numbered by element in the order of the structure's list, and are given only where an element's atoms differ by 0.05 e or more.", "A Bader charge is not an oxidation state: in a salt it's usually smaller, and in an alloy it also counts how the atoms share the space.", "Our own script averages the atoms' charges, and gives any maximum of the density on a bond between two like atoms of a non-metal or metalloid to those atoms.", "Electrons between the atoms, as in an electride, count as an atom's unless the density has a maximum there."], "values": {"mean_charges_e": {"Ba": 1.23, "Pd": -0.46, "Ga": 0.39}, "charges_of_unlike_sites_e": {"Ga1": 0.61, "Ga2": 0.31}, "mean_basin_volumes_Å3": {"Ba": 23.3, "Pd": 18.5, "Ga": 13.7}}, "structure": {"cell": {"a": 7.38, "c": 4.004}, "sites": [["Ba", "1a", 0, 0, 0], ["Pd", "3j", 0.5329, 0.4671, 0], ["Pd", "3k", 0.2042, 0.7958, 0.5], ["Ga", "1c", "1/3", "2/3", 0], ["Ga", "3k", 0.7945, 0.2055, 0.5]], "relaxed_in": "r²SCAN", "starting_structure": "a calculated one from the Alexandria database"}, "ground_state": {"method": "r²SCAN", "program": "our DFT code", "energy_above_hull_meV_per_atom": 20, "magnetic_order": "none"}, "run_times": {"this_property": ["Our DFT code, r²SCAN single point with Bader charges (11 atoms, 588 k-points): 47 s on 4 vCPUs (AMD EPYC)."]}}